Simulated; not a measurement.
{"formula": "RbNaSrBr4", "space_group": "P2_1/m", "property": "spin–orbit splittings at the band edges", "method": {"name": "r²SCAN with spin–orbit coupling", "program": "dft", "known_error": "In our tests on 11 semiconductors with no atom heavier than tellurium, r²SCAN's split-off energies were typically 5% under the measured ones (in Carrier and Wei, arXiv:cond-mat/0403409), while its gaps are usually too narrow, and its spin splittings have had only one test against measurement (Sakano et al., arXiv:1205.3005)."}, "notes": ["The bands, and so the gap, were made self-consistent with spin–orbit coupling, with no atom moved.", "The crystal has an inversion, which with time reversal keeps every level twofold, so no band's spins are split.", "The remaining notes are on the crystal's structure and ground state.", "The gap of a halide in r²SCAN+rVV10 is typically 25 to 35% too narrow, by our tests."], "values": {"r²SCAN_gap_without_the_coupling_eV": 4.63, "r²SCAN_gap_with_the_coupling_eV": 4.55, "valence_top_at": "Γ", "conduction_bottom_at": "Γ", "valence_spin_splitting_meV": 0, "valence_spin_splitting_coefficient_α_eV_Å": 0, "conduction_spin_splitting_meV": 0, "conduction_spin_splitting_coefficient_α_eV_Å": 0}, "structure": {"cell": {"a": 7.681, "b": 7.406, "c": 8.889, "beta": 101.09}, "sites": [["Rb", "2e", 0.1485, 0.25, 0.0696], ["Na", "2e", 0.3791, 0.25, 0.7021], ["Sr", "2e", 0.8201, 0.25, 0.5454], ["Br", "2e", 0.4273, 0.25, 0.4033], ["Br", "2e", 0.7206, 0.25, 0.8634], ["Br", "4f", 0.111, -0.0032, 0.7168]], "relaxed_in": "r²SCAN+rVV10", "starting_structure": "a calculated one from the Alexandria database"}, "ground_state": {"method": "r²SCAN+rVV10", "program": "dft", "energy_above_hull_meV_per_atom": 93, "magnetic_order": "none"}, "notes_on_the_results": {"notes": ["Without the coupling, neither edge is a threefold level that lies clear of the other bands, so no split-off energy is given."]}, "run_times": {"this_property": ["r²SCAN single point (14 atoms, 3×3×3 k-mesh): 11 s on 4 vCPUs (Intel Xeon).", "r²SCAN single point (14 atoms, 80 k-points): 9 s on 16 vCPUs (Intel Xeon).", "r²SCAN single point with band energies (14 atoms, 3×3×3 k-mesh, bands at 75 k-points): 16 s on 16 vCPUs (Intel Xeon).", "r²SCAN single point with band energies (14 atoms, 3×3×3 k-mesh, bands at 5 k-points): 21 s on 4 vCPUs (Intel Xeon).", "r²SCAN+SOC single point with band energies (14 atoms, 3×3×3 k-mesh, with a search for the band edges over many further k-points): 18 s on 16 vCPUs (Intel Xeon).", "Together these used 14 vCPU-minutes."]}}